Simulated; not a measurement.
{"formula": "GeS2", "space_group": "P4_2/nmc", "property": "point defect", "of": {"defect": "P on S's site"}, "method": {"name": "HSE06 supercell at one k-point, with the atoms held where r²SCAN+rVV10 left them after a search in PBEsol, and corrected for its size", "program": "VASP 6.6.1, with our DFT code for the band gap and the permittivities, and pydefect 0.10.1 for the correction"}, "notes": ["Charges from +1 to −1 were calculated, in a supercell of 48 atoms whose images lie 9.8 Å apart. There, at one mean-value k-point, away from Γ, VASP relaxed nine defect structures with PBEsol, and then, with r²SCAN+rVV10, the best at each charge that the defect held. A relaxation stops, often at its first step in the second functional, once it is predicted to gain under 4 meV more in the first or 8 meV in the second, and that gain is counted. One that runs out of steps may have up to 50 meV left. The size correction (after Kumagai and Oba) uses a static permittivity of 5.2 to 10.1 by axis.", "Only the nearest neighbours are listed, so longer bonds may be left out.", "The remaining notes are on the crystal's structure and ground state.", "A real form can lie above another if it is made at high pressure or temperature. DFT can also misrank two forms, as r²SCAN puts rutile above anatase, and hcp Co above bcc.", "The gap in r²SCAN+rVV10 is typically 20 to 30% too narrow, by our tests."], "caution": "The crystal's structure or ground state is in some doubt; see the notes after the results.", "values": {"host_band_gap_eV": 2.26, "stable_charges": [1, 0, -1], "transition_levels": [{"charges": "+1/0", "above_valence_band_eV": 1.17, "below_conduction_band_eV": 1.09}, {"charges": "0/-1", "above_valence_band_eV": 1.67, "below_conduction_band_eV": 0.6}]}, "structure": {"origin_choice": 2, "cell": {"a": 3.476, "c": 11.006}, "sites": [["Ge", "2a", 0.75, 0.25, 0.75], ["S", "4d", 0.25, 0.25, 0.1221]], "relaxed_in": "r²SCAN+rVV10", "starting_structure": "a calculated one from the Materials Project"}, "ground_state": {"method": "r²SCAN+rVV10", "program": "our DFT code", "energy_above_hull_meV_per_atom": 26, "magnetic_order": "none"}, "notes_on_the_results": {"notes": ["VASP then ran HSE06 on three of the defect's structures and on the perfect cell, with the atoms held. Those are the states that were stable in r²SCAN or might become so, and the hybrid hasn't tested any other charge. The valence-band top is the perfect cell's highest level, moved by r²SCAN's step from its k-point to the true top, and the gap of 2.3 eV is HSE06's by our DFT code.", "As the Fermi level rises through the gap, the defect's charge goes from +1 to 0, then −1. (+1/0) lies 1.17 eV above the valence-band top and 1.09 eV below the conduction-band bottom. (0/−1) lies 1.67 eV above the valence-band top and 0.60 eV below the conduction-band bottom.", "Counting from the valence-band top, the study from r²SCAN+rVV10's energies, in the same gap, has (+1/0) at 1.06 eV; (0/−1) at 1.65 eV.", "At a charge of −1, it has 2 Ge at 2.25 Å, where S had 2 Ge at 2.24 Å, and lies 0.3 Å off the site. At a charge of 0, with one unpaired electron and 67% of the atoms' spin on one P, it has 2 Ge at 2.32 Å, where S had 2 Ge at 2.24 Å. At a charge of +1, it has 1 S at 2.16 Å and 2 Ge at 2.41 Å, where S had 2 Ge at 2.24 Å, and lies 0.6 Å off the site, and one S atom has moved 0.7 Å towards the defect's site.", "The remaining notes are on the crystal's structure and ground state.", "The crystal lies 26 meV per atom above another structure of this formula, a measured one (COD 1528803) in space group I-42d, whose strongest bonds, judged by their lengths, form a three-dimensional network."], "on_the_method": {"known_error": "Only two deep acceptors' levels were checked, which were 0.06 and 0.13 eV deeper than measured."}}, "run_times": {"this_property": ["Our DFT code, r²SCAN single point, 2 runs (6 atoms): 6 s (64 k-points) and 7 s (288 k-points) on 4 vCPUs (AMD EPYC).", "Our DFT code, r²SCAN single point with band energies, 2 runs (6 atoms, 64 k-points): 7 s (bands at 21 k-points) and 8 s (bands at 67 k-points) on 4 vCPUs (AMD EPYC).", "Our DFT code, HSE06 single point with band energies (6 atoms, 98 k-points, bands at 4 k-points): 30 s on 16 vCPUs (AMD EPYC).", "Our DFT code, r²SCAN single point with band energies (6 atoms, 144 k-points, bands at 4 k-points): 6 s on 4 vCPUs (AMD EPYC).", "Our DFT code, r²SCAN DFPT Γ-point phonons, permittivity and Born charges with their ground state (6 atoms, 128 k-points, 432-point k-mesh for the density and further k-points of its own for the field's response): 29 s on 16 vCPUs (AMD EPYC).", "pydefect, finite-size charge corrections, 10 runs: 2 to 3 s each on 4 vCPUs, summing to 24 s.", "Its runs, timed or not, include those on the perfect crystal, and the semilocal search for the defect's structures."]}}